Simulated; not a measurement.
{"formula": "Sr4Te3I2", "space_group": "C2/m", "property": "Bader charges", "method": {"name": "r²SCAN+rVV10, with Bader's analysis of the density", "program": "our DFT code", "known_error": "In our tests on over 100 crystals, our DFT code's and VASP's mean charges of an element differed by 0.01 e in the median, and by about 0.3 e at most, in perchlorates, where our DFT code's match a calculation with all the electrons."}, "notes": ["A Bader charge is not an oxidation state: in a salt it's usually smaller, and in an alloy it also counts how the atoms share the space.", "Our own script averages the atoms' charges, and gives any maximum of the density on a bond between two like atoms of a non-metal or metalloid to those atoms.", "The values leave out spin–orbit coupling.", "The remaining notes are on the crystal's structure and ground state.", "The gap in r²SCAN+rVV10 is typically 20 to 30% too narrow, by our tests.", "With spin–orbit coupling a gap in r²SCAN+rVV10 is usually too narrow, so it needn't be nearer the real one than the gap without."], "structure": {"cell": {"a": 15.635, "b": 4.7, "c": 11.654, "beta": 120.08}, "sites": [["Sr", "4i", 0.2081, 0, 0.2905], ["Sr", "4i", 0.3961, 0, 0.0969], ["Te", "2a", 0, 0, 0], ["Te", "4i", 0.1958, 0, 0.7993], ["I", "4i", 0.3919, 0, 0.6059]], "relaxed_in": "r²SCAN+rVV10", "starting_structure": "a calculated one from the Alexandria database"}, "values": {"mean_charges_e": {"Sr": 1.5, "Te": -1.46, "I": -0.8}, "mean_basin_volumes_Å3": {"Sr": 20.7, "Te": 56.2, "I": 56.2}}, "ground_state": {"method": "r²SCAN+rVV10", "program": "our DFT code", "energy_above_hull_meV_per_atom": 50, "magnetic_order": "none"}, "run_times": {"this_property": ["Our DFT code, r²SCAN+rVV10 single point with Bader charges (9 atoms, 108 k-points): 51 s on 4 vCPUs (Intel Xeon)."]}}